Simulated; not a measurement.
{"film": "Ru", "face": "Ru(0001)", "precursor": "Ru(tmm)(CO)3", "co_reactants": ["(CH3)2NNH2"], "abbreviations": {"tmm": "trimethylenemethane, C4H6"}, "about": "A calculated cycle of thermal atomic layer deposition (ALD), in growth on one face of the film itself, so it says nothing of nucleation on another material. Its values are calculated, and use a measurement only where they say so. The precursor and the process may never have been tried, and volatility wasn't calculated. * marks an adsorbed species, (g) a gas and (s) a solid. Formulas show which atoms are joined, and no multiple bonds.", "caveat": "In rev-vdW-DF2's tests of this slab with Cl, CO and an adatom, a finer k-mesh than the energies' moved an energy of adsorption by up to 0.01 eV (0.5%), a wider cell (where the site was the same) by 0.01 eV (0.6%), and more held layers by 0.07 eV (3.3%), where the percentages are of those energies' mean size.", "series": ["Thermal ALD on Ru(0001) with (CH3)2NNH2, in which the metal's precursor changes", "Thermal ALD on Ru(0001) from Ru(tmm)(CO)3, in which the co-reactant changes", "Thermal ALD from Ru(tmm)(CO)3 and (CH3)2NNH2, in which the film or its face changes"], "conditions": "Ru(tmm)(CO)3 at 10 Pa for 2 s, then (CH3)2NNH2 at 100 Pa for 10 s, each followed by 5 s in vacuum.", "method": {"slab": "The slab was cut from the crystal at rev-vdW-DF2's lattice (a = 2.711, c = 4.276 Å), and is 6.4 Å thick, with its lowest 50% of atoms held.", "dft": "Plane-wave PAW DFT in our DFT code. Each adsorbed fragment and each step was calculated alone on a slab about 11 to 14 Å wide. Learned potentials proposed poses and paths, and rev-vdW-DF2 gave the structures and the adsorbates' harmonic vibrations. r²SCAN+rVV10, optB88-vdW and RPBE are single points on those. optB88-vdW is close kin to rev-vdW-DF2, so their agreement shows little. RPBE has no dispersion, and can leave a molecule unbound on those structures, which acts as a false barrier to its landing, so its kinetics means little for bulky precursors.", "network": "The steps were listed by rule: the loss of each ligand, the scissions of small fragments, chosen transfers of H and of ligands, and the ways to volatile products. A step outside that list may be faster. A metal complex or silane that any of our cycles doses is taken only in the pose in which it lands, even where a step makes it on the face. Some have a form that is lower by 0.2 to about 2 eV, so such a step can be far too slow. A larger ligand breaks down only by the one or two routes that a rough search with the learned potential PET-MAD found easiest, and takes H in one order. That choice matters: for one Ru precursor, adding other cycles' carbon fragments cut the growth 7 to 600 times, and the precursor's own deposition thousands of times.", "rates": "Harmonic transition-state theory, on the adsorbates' own modes less a saddle's lowest, with those under 50 cm⁻¹ raised to that, and ideal gases with their full entropy. There's no tunnelling, and equivalent paths count once. Diffusion and a molecule's landing in its adsorbed state are assumed to have no barrier. An atom joins or leaves a solid, with no barrier, as a bare adatom. On a flat face a lone one usually lies well above the solid, so the last ligand may leave more easily at a real step or island. A metal atom can also do so with one of the face's O, as at a kink, and in a further run with one halogen. Either can give etching, which may or may not be real. Where DFT's layers of a compound film's own elements, or of Al or Zn, gather into islands, atoms also pass straight between those and the solids, which can speed etching as well as growth, though a step's values are a lone adatom's. Other atoms first have to leave theirs.", "simulation": "Our own mean-field rate equations, with 15 sites a nm² and nothing fitted to measurements, ran from the clean face for up to 100 cycles. Residues can go on building up for thousands, so even a growth that isn't marked as still changing may later fall, or stop. By-products never return, one with a metal, Si or B but no C or H leaves no faster than its vapour pressure in that functional allows (where it isn't also a reactant, and the calculated solids and 100 Pa of O2 can make it up; RPBE's is often many powers of ten above the others', and can give false etching), and the face keeps its structure. In a cycle, residues stay on top and block the face, and a solid that their chemical potentials favour is only noted. The precursor was also run by itself, on the steps that all its cycles on this face share, and once more with its metal's carbides, nitrides, oxides and phosphides free to grow and one atomic layer of the film within reach. Any carbon of its own can also become graphite, with no barrier, in a third such run, and in no other. In those three its own O, and its N except on a nitride, are crowded as its other fragments are. No other solid has a surface of its own, so the model can miss the growth of an oxide that ends a real window. The cycles ended sooner only where they repeated exactly, or were very slow to integrate. Any others are marked as still changing if their deposit varied by over 5% plus 0.005 atoms a nm² in the last 30, unless they swing. A swing's mean can depend on the time steps. Bare foreign adatoms that are under 1e-20 a site name no solid, unless the face also holds islands of them, or bare carbon chains.", "crowding": "A fragment's binding weakens as in DFT's layers of it, or of one with the same two or more atoms other than H, and steeply beyond the densest, which a small cell can make too sharp for a large ligand. Any other, and NH3, is raised by the layer's spreading pressure times its van der Waals footprint, and if it's volatile by at most its binding. Any attraction in DFT's layers is left out, unless single atoms gather into islands. A gas with a calculated vapour pressure counts as volatile above 1e-4 Pa, a sharp switch that can itself start or stop the growth. Only this cycle's own layers lend their curves, so another cycle on this face may crowd the same fragment differently. A molecule that may lie on top of the layer takes almost no room, so one that evaporates slowly can pile up past a layer. A metal complex's saddle is raised as its reactants are, and any other by the mean of its two sides. There are no hydrogen bonds between unlike species, so NH3 and H2O are hindered too much. In 5678 of our rev-vdW-DF2 calculations of a fragment or a saddle in a layer of another, made after this rule was chosen, the mean rise was 0.52 eV, and 0.80 eV by this rule, whose mean error was 0.50 eV (77% of the rises' mean size). 40% of those layers were of O, CO, Cl or F, and 75% on pure metals. A full layer can jam, since a step's products need their whole size in it, which can give a false lack of growth. Growth can be very sensitive to those sizes: making one residue 7% smaller cut one cycle's a hundredfold, and giving fragments that differ only in H their own sizes, in place of one, moved some onsets by over 200 K, in several functionals alike. The model also assumes that H crowds only H, that bare metal atoms crowd only each other, that a co-reactant's own O, N, halogen, Si, B, Al or Zn species crowd only each other (but for O beside a halide or oxide precursor), and that all the rest crowd each other. In DFT's layers those groups do crowd each other. The assumption stands in for a real layer's defects and for reactions on top of it, so the groups' amounts can add up to more than a real face holds. One further run has a single group. Where a layer was calculated in two cells, and its lone fragment binds more strongly in the wider one than in the narrower, that gain is left out, as is any smaller repulsion."}, "checks_against_measurements": ["This model missed our pass mark against published processes (70% of each outcome right, and temperatures within 50 K, better than guessing their median and 75% in order). So did an earlier version, whose cases guided its changes. It ran at its own doses, on flat faces, and is fitted to no case, but wasn't built blind to any. Growth counted, self-limited or not, at any temperature that the paper tried, unless one foreign solid stayed favoured. The figures are rev-vdW-DF2's. Its new cases are too few for a pass. Of 6 processes that grew the metal, it grew it in 3, but all of those are just old cases with one more dose. In 6 that grew an oxide or a nitride, it grew no metal, but nothing else either. For 7 precursors, its temperatures of decomposition were a mean 219 K from the published ones (42% of the absolute temperature; +162 K with its sign), or 120 K (23%; +40 K) if their carbon can become graphite, against 85 K for guessing their median. Many of the published ones are only upper bounds, and one is disputed. On the old cases, which are no test of the changes, it grew the metal in 19 of the 24 that did (RPBE in 4, and rev-vdW-DF2 in 2 if every adsorbate crowds every other), and wrongly in 3 of the 11 that didn't. It was off by 78 K (16%; +58 K) in 18 lowest reported temperatures of growth, against 47 K for guessing, and by 267 K (50%; +255 K) in 8 of decomposition, or 126 K (24%; +37 K) with graphite, against 86 K. Temperatures outside 50 to 650 °C count as those ends, and without graphite 9 of the 15 precursors didn't decompose below 650 °C. Most of the processes that grew the metal burn the ligands of Ru, Rh or Ir, and none confirms the model's growth from a chloride, or of a silicide or an aluminide.", "Against the tabulated enthalpies of 26 whole reactions of 12 precursors (halides, carbonyls and RuO₄), for each molecule of precursor, the mean absolute error was 1.57 eV (47% of the mean size) in rev-vdW-DF2, 1.59 (47%) in r²SCAN+rVV10, 1.94 (57%) in optB88-vdW and 1.76 (52%) in RPBE. Every one was too far uphill in every method, so the methods' spread doesn't show this error. VASP repeated three of them in all but RPBE, and was a further 0.05 to 0.36 eV uphill (2% to 13% of the error). In rev-vdW-DF2, 93 differences between them of over 0.3 eV (5.1 on average) were 15% off, and 95% had the right sign. So rev-vdW-DF2 missed our pass mark (0.5 eV and 15%). For 3 that burn two precursors' ligands, the mean absolute error was 5.53 eV (8.9% of the mean size) in rev-vdW-DF2, 4.46 (7.1%) in r²SCAN+rVV10, 5.67 (9.1%) in optB88-vdW and 4.88 (7.8%) in RPBE. So rev-vdW-DF2 missed our pass mark (the same).", "Against 15 barriers of small molecules on Ru, Rh, Ir and NiAl, derived from measurements (three are those of functionals that match molecular beams, one of them RPBE), the mean absolute error was 0.41 eV (46% of the mean size) in rev-vdW-DF2, 0.50 (55%) in r²SCAN+rVV10, 0.35 (39%) in optB88-vdW and 0.16 (18%) in RPBE. On average rev-vdW-DF2 put the 7 from the gas 0.56 eV (77%) too low, the 5 splittings on the surface 0.29 eV (31%) too low and the 3 recombinations 0.28 eV (22%) too high. In rev-vdW-DF2, 29 differences between them of over 0.2 eV (0.87 on average) were 58% off, and 86% had the right sign. So rev-vdW-DF2 missed our pass mark (0.2 eV and 25%, with differences under 50% off and 85% right in sign). RPBE met it. Trends between faces are barely tested. No measured case had a halogen, a precursor or a large ligand, or was on Mo or a silicide.", "Against 9 binding energies of H, O and small molecules on Ru, Rh and Ir, derived from measurements, the mean absolute error was 0.33 eV (29% of the mean size) in rev-vdW-DF2, 0.49 (43%) in r²SCAN+rVV10, 0.33 (29%) in optB88-vdW and 0.29 (25%) in RPBE. In rev-vdW-DF2, all of them were too strong. RPBE's error is mostly that of NH₃ and two alkanes, which it binds too weakly or not at all. In rev-vdW-DF2, 7 differences between them of over 0.2 eV (0.61 on average) were 25% off, and 100% had the right sign. So rev-vdW-DF2 missed our pass mark (0.2 eV and 25%, with differences under 50% off and 85% right in sign). Trends between faces are barely tested. No measured case had a halogen, a precursor or a large ligand, or was on Mo or a compound."], "this_network": {"fragments": 90, "steps": {"with a saddle": 141, "with no saddle on their lowest proposed path": 2, "with an estimated top": 2}, "layers": 17}, "how_steps_are_given": "Each functional's list is the reaction energy and the barrier (electronic, in eV), and log10 of the rate constant per second at 200, 300 and 400 °C. All are for the bare face, and count from reactants that lie apart, so crowding changes them. A rate is the constant times each reactant's coverage, and a landing's is for one site at its dose's pressure. The bonds and the prefactor are rev-vdW-DF2's, and the prefactor goes with the electronic barrier at 300 °C. The lists of fastest steps rank only scissions, chosen transfers and desorption, and not additions or most other reverse steps, which may be faster.", "cycle": {"simulation": "rev-vdW-DF2's at 350 °C", "outcome": "self-limited growth, with solid C favoured", "its last cycle's balance for each Ru atom, to two figures, without traces but with side reactions, which an endless supply of gas can make huge": "Ru(tmm)(CO)3(g) + 1000 (CH3)2NNH2(g) → Ru(s) + 1.9 CH3NCH2(g) + 1.1 C2H2(g) + 2000 HCN(g) + 3 CO(g) + 3000 H2(g)", "route": "One closed route along that cycle's net flows, for one unit of Ru. Others run beside it, so its net reaction needn't be the balance.", "net": {"reaction": "Ru(tmm)(CO)3(g) + 4 (CH3)2NNH2(g) → Ru(s) + 4 CH3NCH2(g) + 4 HCN(g) + 3 CO(g) + 7 H2(g)", "electronic energy, and free energy at 200, 300 and 400 °C with each gas at 1 bar, in eV": {"rev-vdW-DF2": [9.69, -1.44, -3.31, -5.19], "r²SCAN+rVV10": [10.97, -0.15, -2.02, -3.91], "optB88-vdW": [9.03, -2.09, -3.96, -5.85], "RPBE": [7.78, -3.34, -5.21, -7.1]}, "agreement": "The functionals agree on the sign at 300 °C, where they differ by up to 3.19 eV, or 88% of its mean size.", "by_other_methods": {"about": "Enthalpy at 298 K, partly from measurement. The gases and the solid's free atoms are in each method, in Gaussians, with rev-vdW-DF2's vibrations. The atoms condense by their elements' measured enthalpies of sublimation (CRC Handbook, 2000), and a compound forms from its elements in rev-vdW-DF2. It has no spin–orbit coupling, whose lowering of a heavy atom would put deposition further downhill. No rate or simulation uses it. Against the tabulated enthalpies of 12 reductions of gaseous halides and oxides by H₂, the mean absolute error was 0.46 eV (20% of the mean size) in ωB97M-V, 0.55 (23%) in ωB97M(2) and 0.35 (15%) in CCSD(T). So ωB97M-V missed our pass mark (0.5 eV and 15%). On the 26 reactions by which the slabs' methods were checked, the mean absolute error was 0.72 eV (21% of the mean size) in ωB97M-V, 0.85 (25%) in ωB97M(2) and 0.32 (9.4%) in CCSD(T). On the 3 that burn ligands, the mean absolute error was 1.68 eV (2.7% of the mean size) in ωB97M-V, 1.68 (2.7%) in ωB97M(2) and 0.32 (2.1%) in CCSD(T) (on the 1 that gave a value). No scored case had Rh or Ir.", "enthalpy_at_25_°C_eV": {"CCSD(T)": 5.96, "ωB97M-V": 6.27, "ωB97M(2)": 6.81}}}, "doses": [{"dose": "Ru(tmm)(CO)3", "sum": "Ru(tmm)(CO)3(g) + C* → Ru(s) + CH2CC* + 3 CO(g) + H2(g) + 2 CH*", "steps": [{"step": "Ru(tmm)(CO)3(g) → Ru(tmm)(CO)3*", "rev-vdW-DF2": [-3.4, 0.0, 3.7, 3.7, 3.6], "r²SCAN+rVV10": [-4.0, 0.0, 3.7, 3.7, 3.6], "optB88-vdW": [-3.22, 0.0, 3.7, 3.7, 3.6], "RPBE": [-1.07, 0.0, 3.7, 3.7, 3.6]}, {"step": "Ru(tmm)(CO)3* → Ru(tmm)(CO)2* + CO*", "rev-vdW-DF2": [-0.79, 0.26, 9.1, 9.7, 10.1], "r²SCAN+rVV10": [-0.8, 0.28, 8.9, 9.4, 9.9], "optB88-vdW": [-0.86, 0.24, 9.4, 9.9, 10.2], "RPBE": [-0.97, 0.3, 8.7, 9.3, 9.8], "bonds_at_the_saddle": "Ru–C 2.22 Å", "log10_prefactor": 11.9}, {"step": "Ru(tmm)(CO)2* → Ru(tmm)(CO)* + CO*", "rev-vdW-DF2": [-0.39, 0.41, 9.2, 9.9, 10.4], "r²SCAN+rVV10": [-0.47, 0.44, 8.8, 9.6, 10.2], "optB88-vdW": [-0.28, 0.43, 9.0, 9.7, 10.3], "RPBE": [-0.26, 0.42, 9.1, 9.8, 10.4], "bonds_at_the_saddle": "Ru–C 3.21 Å", "log10_prefactor": 13.5}, {"step": "Ru(tmm)(CO)* → Ru(tmm)* + CO*", "rev-vdW-DF2": [0.23, 0.48, 7.5, 8.4, 9.1], "r²SCAN+rVV10": [0.2, 0.53, 6.9, 8.0, 8.7], "optB88-vdW": [0.21, 0.4, 8.3, 9.1, 9.7], "RPBE": [0.16, 0.44, 7.9, 8.8, 9.4], "bonds_at_the_saddle": "Ru–C 2.69 Å", "log10_prefactor": 12.6}, {"step": "Ru(tmm)* → Ru(CH2C(CH)CH2)* + H*", "rev-vdW-DF2": [-0.4, 0.43, 9.2, 9.9, 10.4], "r²SCAN+rVV10": [-0.4, 0.48, 8.7, 9.4, 10.0], "optB88-vdW": [-0.44, 0.43, 9.2, 9.9, 10.4], "RPBE": [-0.4, 0.38, 9.7, 10.3, 10.7], "bonds_at_the_saddle": "C–H 1.57 Å", "log10_prefactor": 13.7}, {"step": "Ru(CH2C(CH)CH2)* → Ru* + CH2C(CH)CH2*", "rev-vdW-DF2": [0.27, 0.71, 5.8, 7.1, 8.0], "r²SCAN+rVV10": [0.29, 0.79, 5.0, 6.4, 7.4], "optB88-vdW": [0.32, 0.73, 5.6, 6.9, 7.9], "RPBE": [0.28, 0.73, 5.6, 7.0, 7.9], "bonds_at_the_saddle": "Ru–C 2.71 Å", "log10_prefactor": 13.4}, {"step": "CH2C(CH)CH2* → CH2C(C)CH2* + H*", "rev-vdW-DF2": [-0.33, 0.27, 11.1, 11.5, 11.8], "r²SCAN+rVV10": [-0.38, 0.26, 11.2, 11.6, 11.8], "optB88-vdW": [-0.29, 0.3, 10.7, 11.2, 11.5], "RPBE": [-0.29, 0.3, 10.7, 11.2, 11.5], "bonds_at_the_saddle": "C–H 1.59 Å", "log10_prefactor": 13.8}, {"step": "CH2C(C)CH2* → CH2C(C)CH* + H*", "rev-vdW-DF2": [0.1, 0.64, 7.6, 8.6, 9.3], "r²SCAN+rVV10": [0.06, 0.63, 7.7, 8.7, 9.4], "optB88-vdW": [0.21, 0.74, 6.5, 7.7, 8.5], "RPBE": [0.19, 0.72, 6.8, 7.9, 8.7], "bonds_at_the_saddle": "C–H 1.65 Å", "log10_prefactor": 14.2}, {"step": "CH2C(C)CH* → CH2C(C)C* + H*", "rev-vdW-DF2": [0.2, 0.74, 6.7, 7.8, 8.6], "r²SCAN+rVV10": [0.14, 0.72, 6.9, 8.0, 8.8], "optB88-vdW": [0.31, 0.85, 5.5, 6.8, 7.8], "RPBE": [0.33, 0.88, 5.2, 6.6, 7.6], "bonds_at_the_saddle": "C–H 1.65 Å", "log10_prefactor": 14.3}, {"step": "CH2C(C)C* → CH2CC* + C*", "rev-vdW-DF2": [-0.64, 0.5, 8.3, 9.3, 9.9], "r²SCAN+rVV10": [-0.77, 0.55, 7.8, 8.8, 9.5], "optB88-vdW": [-0.68, 0.42, 9.2, 10.0, 10.5], "RPBE": [-0.7, 0.29, 10.6, 11.1, 11.5], "bonds_at_the_saddle": "C–C 1.89 Å", "log10_prefactor": 13.7}, {"step": "CO* → CO(g)", "times": "3", "rev-vdW-DF2": [2.03, 2.03, -5.3, -1.7, 0.8], "r²SCAN+rVV10": [2.22, 2.22, -7.3, -3.4, -0.6], "optB88-vdW": [1.99, 1.99, -4.8, -1.3, 1.1], "RPBE": [1.65, 1.65, -1.2, 1.7, 3.7], "log10_prefactor": 16.2}, {"step": "C* + H* → CH*", "times": "2", "rev-vdW-DF2": [-0.05, 0.79, 4.9, 6.4, 7.5], "r²SCAN+rVV10": [0.04, 0.86, 4.2, 5.8, 7.0], "optB88-vdW": [-0.11, 0.79, 5.0, 6.4, 7.5], "RPBE": [-0.12, 0.78, 5.1, 6.6, 7.6], "bonds_at_the_saddle": "C–H 1.62 Å", "log10_prefactor": 13.4}, {"step": "2 H* → H2*, with no saddle by assumption", "note": "Many starts of H2* fell apart as they relaxed on the learned potential PET-MAD, so the simulation lets it split and rejoin with no saddle, beside any path that has one. DFT didn't test that.", "reaction_energy_eV": {"rev-vdW-DF2": 0.71, "r²SCAN+rVV10": 0.77, "optB88-vdW": 0.67, "RPBE": 0.66}}, {"step": "H2* → H2(g)", "rev-vdW-DF2": [0.52, 0.52, 9.1, 9.9, 10.5], "r²SCAN+rVV10": [0.69, 0.69, 7.3, 8.5, 9.3], "optB88-vdW": [0.44, 0.44, 9.9, 10.6, 11.1], "RPBE": [0.28, 0.28, 11.6, 12.0, 12.3], "log10_prefactor": 14.5}, {"step": "Ru* → Ru(s)", "reaction_energy_eV": {"rev-vdW-DF2": -1.34, "r²SCAN+rVV10": -1.37, "optB88-vdW": -1.26, "RPBE": -1.24}}]}, {"dose": "(CH3)2NNH2", "sum": "4 (CH3)2NNH2(g) + CH2CC* + 2 CH* → 4 CH3NCH2(g) + 4 HCN(g) + 6 H2(g) + C*", "steps": [{"step": "(CH3)2NNH2(g) → (CH3)2NNH2*", "times": "4", "rev-vdW-DF2": [-1.81, 0.0, 5.0, 5.0, 4.9], "r²SCAN+rVV10": [-2.06, 0.0, 5.0, 5.0, 4.9], "optB88-vdW": [-1.81, 0.0, 5.0, 5.0, 4.9], "RPBE": [-0.49, 0.0, 4.5, 3.9, 3.4]}, {"step": "(CH3)2NNH2* → N(CH3)2* + NH2*", "times": "4", "rev-vdW-DF2": [-1.45, 0.34, 10.3, 10.8, 11.2], "r²SCAN+rVV10": [-1.55, 0.44, 9.3, 10.0, 10.4], "optB88-vdW": [-1.44, 0.3, 10.7, 11.2, 11.5], "RPBE": [-1.33, 0.34, 10.3, 10.8, 11.2], "bonds_at_the_saddle": "N–N 1.93 Å", "log10_prefactor": 13.8}, {"step": "N(CH3)2* → CH3NCH2* + H*", "times": "4", "rev-vdW-DF2": [-0.37, 0.41, 9.7, 10.3, 10.7], "r²SCAN+rVV10": [-0.37, 0.44, 9.4, 10.0, 10.5], "optB88-vdW": [-0.3, 0.49, 8.9, 9.6, 10.1], "RPBE": [-0.29, 0.46, 9.1, 9.8, 10.3], "bonds_at_the_saddle": "C–H 1.50 Å", "log10_prefactor": 13.9}, {"step": "CH3NCH2* → CH3NCH2(g)", "times": "4", "rev-vdW-DF2": [1.98, 1.98, -2.6, 0.9, 3.4], "r²SCAN+rVV10": [2.19, 2.19, -4.9, -0.9, 1.8], "optB88-vdW": [1.92, 1.92, -2.0, 1.4, 3.8], "RPBE": [0.87, 0.87, 9.2, 10.7, 11.7], "log10_prefactor": 18.3}, {"step": "CH2CC* → CH2C* + C*", "rev-vdW-DF2": [-0.57, 1.02, 2.2, 4.1, 5.4], "r²SCAN+rVV10": [-0.69, 1.01, 2.3, 4.1, 5.4], "optB88-vdW": [-0.57, 1.03, 2.1, 4.0, 5.3], "RPBE": [-0.53, 1.03, 2.1, 4.0, 5.3], "bonds_at_the_saddle": "C–C 2.02 Å", "log10_prefactor": 13.1}, {"step": "CH2C* → CHC* + H*", "rev-vdW-DF2": [-0.1, 0.81, 6.2, 7.5, 8.4], "r²SCAN+rVV10": [-0.18, 0.77, 6.6, 7.8, 8.7], "optB88-vdW": [0.03, 0.94, 4.8, 6.3, 7.4], "RPBE": [0.05, 0.93, 4.9, 6.4, 7.4], "bonds_at_the_saddle": "C–H 1.48 Å", "log10_prefactor": 14.6}, {"step": "NH2* → NH* + H*", "times": "4", "rev-vdW-DF2": [-0.68, 0.69, 7.2, 8.2, 9.0], "r²SCAN+rVV10": [-0.77, 0.69, 7.2, 8.2, 9.0], "optB88-vdW": [-0.62, 0.75, 6.6, 7.7, 8.5], "RPBE": [-0.55, 0.79, 6.1, 7.3, 8.2], "bonds_at_the_saddle": "N–H 1.36 Å", "log10_prefactor": 14.3}, {"step": "NH* → H* + N*", "times": "4", "rev-vdW-DF2": [-0.18, 1.07, 3.3, 5.1, 6.3], "r²SCAN+rVV10": [-0.25, 1.1, 3.0, 4.8, 6.1], "optB88-vdW": [-0.13, 1.12, 2.9, 4.7, 6.0], "RPBE": [-0.15, 1.09, 3.2, 5.0, 6.2], "bonds_at_the_saddle": "N–H 1.44 Å", "log10_prefactor": 14.5}, {"step": "CHC* + H* → C2H2*", "rev-vdW-DF2": [0.07, 0.75, 5.4, 6.8, 7.8], "r²SCAN+rVV10": [0.15, 0.8, 4.9, 6.4, 7.5], "optB88-vdW": [0.02, 0.75, 5.4, 6.9, 7.8], "RPBE": [0.01, 0.74, 5.5, 6.9, 7.9], "bonds_at_the_saddle": "C–H 1.59 Å", "log10_prefactor": 13.4}, {"step": "C2H2* → 2 CH*", "rev-vdW-DF2": [-0.42, 0.8, 4.8, 6.2, 7.2], "r²SCAN+rVV10": [-0.53, 0.82, 4.5, 6.0, 7.0], "optB88-vdW": [-0.45, 0.78, 5.0, 6.3, 7.3], "RPBE": [-0.38, 0.79, 4.9, 6.3, 7.3], "bonds_at_the_saddle": "C–C 2.09 Å", "log10_prefactor": 13.2}, {"step": "CH* + N* → HCN*", "times": "4", "rev-vdW-DF2": [1.1, 1.74, -5.2, -1.9, 0.4], "r²SCAN+rVV10": [1.22, 1.9, -6.9, -3.3, -0.8], "optB88-vdW": [1.12, 1.76, -5.4, -2.1, 0.2], "RPBE": [1.07, 1.7, -4.8, -1.6, 0.6], "bonds_at_the_saddle": "C–N 1.88 Å", "log10_prefactor": 13.4}, {"step": "HCN* → HCN(g)", "times": "4", "rev-vdW-DF2": [2.05, 2.05, -4.6, -0.9, 1.7], "r²SCAN+rVV10": [2.3, 2.3, -7.3, -3.1, -0.2], "optB88-vdW": [1.86, 1.86, -2.7, 0.7, 3.1], "RPBE": [1.21, 1.21, 4.3, 6.4, 8.0], "log10_prefactor": 17.1}, {"step": "2 H* → H2*", "times": "6", "rev-vdW-DF2": [0.71, 0.75, 5.9, 7.5, 8.5], "r²SCAN+rVV10": [0.77, 0.79, 5.4, 7.0, 8.2], "optB88-vdW": [0.67, 0.72, 6.4, 7.9, 8.9], "RPBE": [0.66, 0.7, 6.5, 7.9, 9.0], "bonds_at_the_saddle": "H–H 1.18 Å", "log10_prefactor": 14.1}, {"step": "H2* → H2(g)", "times": "6", "values": "as above"}]}]}, "competing_reactions": {"fastest_steps_of_each_reactant_and_ligand": {"Ru(tmm)(CO)3*": [{"step": "Ru(tmm)(CO)3* → Ru(CH2C(CH)CH2)(CO)3* + H*", "rev-vdW-DF2": [-0.92, 0.36, 10.1, 10.5, 10.9], "r²SCAN+rVV10": [-1.0, 0.38, 9.9, 10.4, 10.8], "optB88-vdW": [-0.76, 0.49, 8.8, 9.5, 10.0], "RPBE": [-0.58, 0.59, 7.6, 8.5, 9.2], "bonds_at_the_saddle": "C–H 1.55 Å", "log10_prefactor": 13.7}, {"step": "Ru(tmm)(CO)3* → Ru(tmm)(CO)2* + CO*", "values": "as above"}, {"step": "Ru(tmm)(CO)3* → Ru(CO)3* + tmm*", "note": "Its top is the highest of several saddles.", "rev-vdW-DF2": [-1.14, 0.41, 8.4, 9.1, 9.6], "r²SCAN+rVV10": [-1.18, 0.39, 8.6, 9.3, 9.7], "optB88-vdW": [-1.15, 0.49, 7.6, 8.4, 9.0], "RPBE": [-1.01, 0.68, 5.6, 6.8, 7.6], "bonds_at_the_saddle": "Ru–C 2.17 Å", "log10_prefactor": 12.7}, {"step": "Ru(tmm)(CO)3* → Ru(tmm)(CO)3(g)", "rev-vdW-DF2": [3.4, 3.4, -18.3, -12.0, -7.5], "r²SCAN+rVV10": [4.0, 4.0, -24.7, -17.2, -12.0], "optB88-vdW": [3.22, 3.22, -16.4, -10.3, -6.1], "RPBE": [1.07, 1.07, 6.5, 8.5, 9.9], "log10_prefactor": 17.9}], "(CH3)2NNH2*": [{"step": "(CH3)2NNH2* → N(CH3)2* + NH2*", "values": "as above"}, {"step": "(CH3)2NNH2* → CH3N(CH2)NH2* + H*", "rev-vdW-DF2": [-0.5, 0.55, 8.1, 8.9, 9.5], "r²SCAN+rVV10": [-0.57, 0.54, 8.2, 9.0, 9.5], "optB88-vdW": [-0.39, 0.66, 7.0, 7.9, 8.6], "RPBE": [-0.31, 0.7, 6.5, 7.6, 8.3], "bonds_at_the_saddle": "C–H 1.45 Å", "log10_prefactor": 13.7}, {"step": "(CH3)2NNH2* → (CH3)2NNH2(g)", "rev-vdW-DF2": [1.81, 1.81, -0.5, 2.6, 4.8], "r²SCAN+rVV10": [2.06, 2.06, -3.3, 0.4, 2.9], "optB88-vdW": [1.81, 1.81, -0.5, 2.6, 4.8], "RPBE": [0.49, 0.49, 13.0, 13.1, 13.1], "log10_prefactor": 18.5}], "tmm*": [{"step": "tmm* → CH2C(CH)CH2* + H*", "rev-vdW-DF2": [0.2, 0.77, 6.4, 7.6, 8.4], "r²SCAN+rVV10": [0.14, 0.75, 6.6, 7.7, 8.5], "optB88-vdW": [0.34, 0.91, 5.0, 6.4, 7.4], "RPBE": [0.33, 0.88, 5.2, 6.6, 7.6], "bonds_at_the_saddle": "C–H 1.60 Å", "log10_prefactor": 14.4}], "CO*": [{"step": "CO* → CO(g)", "values": "as above"}, {"step": "CO* → C* + O*", "rev-vdW-DF2": [-0.25, 2.03, -8.7, -5.1, -2.5], "r²SCAN+rVV10": [-0.44, 2.07, -9.1, -5.4, -2.8], "optB88-vdW": [-0.18, 2.13, -9.8, -5.9, -3.2], "RPBE": [0.21, 2.42, -12.9, -8.5, -5.4], "bonds_at_the_saddle": "C–O 1.77 Å", "log10_prefactor": 12.8}]}, "the_precursor_alone": {"about": "One dose and purge of the precursor on the clean face at 400 °C, in rev-vdW-DF2's simulation.", "gases_given_off_less_taken_up_per_nm2": {"CO(g)": 13, "H2(g)": 10, "Ru(tmm)(CO)3(g)": -4.3, "C2H2(g)": 2.2, "CH3CCH(g)": 0.023}, "left_on_each_nm2": {"C2*": 5.3, "CHC*": 0.43, "CH2CC*": 0.36, "CH*": 0.33, "C*": 0.052}, "one_of_its_routes": "Ru(tmm)(CO)3(g) → Ru(s) + C2H2(g) + 3 CO(g) + 2 H2(g) + C2*", "steps": [{"step": "Ru(tmm)(CO)3(g) → Ru(tmm)(CO)3*", "values": "as above"}, {"step": "Ru(tmm)(CO)3* → Ru(CH2C(CH)CH2)(CO)3* + H*", "values": "as above"}, {"step": "Ru(CH2C(CH)CH2)(CO)3* → Ru(CO)3* + CH2C(CH)CH2*", "note": "Its top isn't a converged saddle, but is held where a learned potential's was.", "rev-vdW-DF2": [-0.03, 0.51, 7.8, 8.9, 9.6], "r²SCAN+rVV10": [-0.03, 0.59, 7.0, 8.2, 9.0], "optB88-vdW": [-0.05, 0.41, 8.9, 9.8, 10.4], "RPBE": [-0.11, 0.17, 11.4, 11.8, 12.1], "log10_prefactor": 13.4}, {"step": "Ru(CO)3* → Ru(CO)2* + CO*", "note": "Its top isn't a converged saddle, but is held where a learned potential's was.", "rev-vdW-DF2": [-0.11, 0.21, 11.0, 11.3, 11.6], "r²SCAN+rVV10": [-0.18, 0.24, 10.7, 11.1, 11.4], "optB88-vdW": [-0.08, 0.23, 10.8, 11.2, 11.5], "RPBE": [-0.05, 0.26, 10.4, 10.9, 11.2], "log10_prefactor": 13.2}, {"step": "CH2C(CH)CH2* → CH2C(C)CH2* + H*", "values": "as above"}, {"step": "CH2C(C)CH2* → CH2C(C)CH* + H*", "values": "as above"}, {"step": "CH2C(C)CH* → CH2CC* + CH*", "rev-vdW-DF2": [-0.5, 0.8, 5.6, 7.0, 8.0], "r²SCAN+rVV10": [-0.6, 0.85, 5.0, 6.5, 7.6], "optB88-vdW": [-0.48, 0.77, 5.9, 7.2, 8.2], "RPBE": [-0.49, 0.66, 7.0, 8.2, 9.0], "bonds_at_the_saddle": "C–C 1.87 Å", "log10_prefactor": 14.0}, {"step": "Ru(CO)2* → Ru(CO)* + CO*", "rev-vdW-DF2": [0.18, 0.41, 9.1, 9.9, 10.5], "r²SCAN+rVV10": [0.25, 0.51, 8.0, 9.0, 9.7], "optB88-vdW": [0.07, 0.33, 10.0, 10.6, 11.1], "RPBE": [-0.23, 0.13, 12.1, 12.4, 12.6], "bonds_at_the_saddle": "Ru–O 3.27 Å", "log10_prefactor": 13.5}, {"step": "CH2CC* → CH2C* + C*", "values": "as above"}, {"step": "Ru(CO)* → Ru* + CO*", "rev-vdW-DF2": [-0.19, 0.27, 10.0, 10.5, 10.9], "r²SCAN+rVV10": [-0.21, 0.27, 9.9, 10.5, 10.8], "optB88-vdW": [-0.22, 0.26, 10.1, 10.5, 10.9], "RPBE": [-0.22, 0.31, 9.6, 10.2, 10.6], "bonds_at_the_saddle": "Ru–C 2.84 Å", "log10_prefactor": 12.9}, {"step": "CH2C* → CHC* + H*", "values": "as above"}, {"step": "CHC* → C2* + H*", "rev-vdW-DF2": [0.48, 1.31, 0.7, 2.9, 4.5], "r²SCAN+rVV10": [0.42, 1.31, 0.7, 2.9, 4.5], "optB88-vdW": [0.52, 1.35, 0.3, 2.6, 4.2], "RPBE": [0.55, 1.37, 0.0, 2.4, 4.0], "bonds_at_the_saddle": "C–H 1.60 Å", "log10_prefactor": 14.4}, {"step": "CO* → CO(g)", "times": "3", "values": "as above"}, {"step": "C* + H* → CH*", "values": "as above"}, {"step": "2 CH* → C2H2*", "rev-vdW-DF2": [0.42, 1.22, -0.2, 2.1, 3.7], "r²SCAN+rVV10": [0.53, 1.34, -1.6, 1.0, 2.7], "optB88-vdW": [0.45, 1.23, -0.4, 2.0, 3.6], "RPBE": [0.38, 1.17, 0.3, 2.5, 4.1], "bonds_at_the_saddle": "C–C 2.09 Å", "log10_prefactor": 12.8}, {"step": "C2H2* → C2H2(g)", "rev-vdW-DF2": [3.22, 3.22, -17.1, -11.2, -7.1], "r²SCAN+rVV10": [3.5, 3.5, -20.1, -13.7, -9.2], "optB88-vdW": [3.0, 3.0, -14.8, -9.3, -5.5], "RPBE": [2.42, 2.42, -8.7, -4.2, -1.1], "log10_prefactor": 17.1}, {"step": "2 H* → H2*, with no saddle by assumption", "times": "2", "values": "as above"}, {"step": "H2* → H2(g)", "times": "2", "values": "as above"}, {"step": "Ru* → Ru(s)", "values": "as above"}]}, "by_thermodynamics": {"about": "Each reactant's most favourable overall reaction by itself or with the film, whatever its rate, among the calculated solids and this network's gases, by rev-vdW-DF2's free energy at 300 °C.", "Ru(tmm)(CO)3": {"reaction": "Ru(tmm)(CO)3(g) → Ru(s) + 4 C(s) + 3/2 CO2(g) + 3/2 CH4(g)", "electronic energy, and free energy at 200, 300 and 400 °C with each gas at 1 bar, in eV": {"rev-vdW-DF2": [-3.36, -4.34, -4.53, -4.72], "r²SCAN+rVV10": [-3.42, -4.4, -4.59, -4.78], "optB88-vdW": [-3.28, -4.26, -4.45, -4.64], "RPBE": [-2.65, -3.63, -3.83, -4.01]}, "agreement": "The functionals agree on the sign at 300 °C, where they differ by up to 0.76 eV, or 17% of its mean size."}, "(CH3)2NNH2": {"reaction": "(CH3)2NNH2(g) → N2(g) + 2 CH4(g)", "electronic energy, and free energy at 200, 300 and 400 °C with each gas at 1 bar, in eV": {"rev-vdW-DF2": [-1.71, -3.26, -3.54, -3.81], "r²SCAN+rVV10": [-1.76, -3.32, -3.59, -3.87], "optB88-vdW": [-1.83, -3.38, -3.66, -3.94], "RPBE": [-2.3, -3.86, -4.13, -4.41]}, "agreement": "The functionals agree on the sign at 300 °C, where they differ by up to 0.59 eV, or 16% of its mean size."}}, "decomposition_in_the_gas": {"method": "Single points in Gaussian bases in our DFT code, on PBE0-D3(BJ) structures, for the single steps that a search with the learned potential OrbMol-v2 found likeliest. Saddles have transition-state theory's rates, and bonds that break without one a ceiling, from rejoining at every collision. The rates are for 10 Pa of the vapour in 100 Pa of N2, and are forward ones alone, so less is lost where the products rejoin. Surfaces, chains and routes of several steps aren't counted, and can be far faster. Against 5 measured rates of silanes' and aluminium alkyls' eliminations at high pressure, the rates were off by a mean factor of 18.1 in ωB97M-V, 19.8 in PBE0-D3(BJ) and 86.0 in r²SCAN-D4. As free-energy barriers, in ωB97M-V, 8 differences between them of over 0.2 eV (0.68 on average) were 29% off, and 100% had the right sign. So ωB97M-V missed our pass mark (tenfold, with differences under 50% off and 85% right in sign). No transition metal's rate was checked, nor the slowing at low pressure. These rates aren't in the simulation.", "Ru(tmm)(CO)3": {"fastest_at_400_°C": "Ru(tmm)(CO)3 → Ru(tmm)(CO)2 + CO", "log10 of a ceiling on the calculated channels' forward rate per second at 200, 300 and 400 °C": {"ωB97M-V": [-0.9, 2.5, 4.6], "PBE0-D3(BJ)": [-3.2, 0.6, 3.2], "r²SCAN-D4": [-3.7, 0.2, 2.9], "ωB97M(2)": [-2.6, 1.1, 3.6], "CCSD(T)": [-1.5, 2.0, 4.3]}}, "(CH3)2NNH2": {"fastest_at_400_°C": "(CH3)2NNH2 → N(CH3)2 + NH2", "log10 of a ceiling on the calculated channels' forward rate per second at 200, 300 and 400 °C": {"ωB97M-V": [-9.6, -4.9, -1.7], "PBE0-D3(BJ)": [-8.5, -4.0, -1.1], "r²SCAN-D4": [-6.3, -2.5, 0.1], "ωB97M(2)": [-10.2, -5.3, -2.0], "CCSD(T)": [-9.4, -4.7, -1.6]}}}}, "simulated_growth": {"about": "Simulated every 25 °C. Growth is the metal's atoms a nm² in the last cycle, and counts from 0.15. It's unlimited, as in chemical vapour deposition, if it's over 30 or if a dose of the precursor by itself still deposits over a quarter as much after 200 to 1,900 s of it, on the shared steps, which lack any traps or routes that this cycle's add. That deposit may then still be changing, by tenfold or more. What one reactant deposits otherwise is named at about that share, and etching is a net loss of the metal. Such rates assume an endless supply of gas. Self-limited growth needn't be saturated, since the cycle may clear the residues that stop a reactant by itself. A window is where growth is self-limited, the metal's share of the deposit is within 9 at.% of the film's, the precursor doesn't go on depositing with its residues, and no foreign solid is named. One is named only if it's favoured at the end of every dose (in unlimited growth, of the precursor's), among the elements and the incomplete set of compounds, nearly all binary, that were calculated. The face also has to hold over one atom a nm² of each of its foreign elements, even if only in whole ligands, so a solid may be favoured within a window too. Of several, the one that gains most for each of its atoms is named, though another may be more stable. Where the cycles swing, and no solid passes that test in all of them, one that passes it in over half of them is named. Wherever growth passed those tests as self-limited, up to five cycles were also run with the precursor's dose 100 times as long, and likewise with that of any co-reactant with Al or Zn. The precursor's part of a deposit is its metal, and that co-reactant's is all the rest. Unless that part was then under 4.5 atoms a nm², or under 7.5 times the usual growth, whole runs followed with the dose 10 and 100 times as long, and one that swings gives its mean. A rise from one length to the next is steep if each usual dose's length adds over 0.15 atoms a nm², and over a quarter of the usual growth. Growth doesn't count as self-limited where that part passes 45 atoms a nm² (80 for the precursor on a metal, with a co-reactant of Si or B, or with one of Al or Zn where the precursor alone deposits under 0.15) with or after a steep rise, even if it then levels off. Where the hundredfold dose gave under 45, but over 13.5 and over 22.5 times the usual growth, a dose 1,000 times as long was run too, which counts only if its own rise is steep. All those runs start from the clean face, which a longer dose can poison sooner, so a rise can be missed. The amounts are given up to 400 °C, and not for the further runs. All four functionals put every checked deposition from a halide, a carbonyl or RuO4 too far uphill, by about half of its enthalpy's mean size, so a lack of growth, or etching, may be false even where they agree.", "doubt": "The precursor's carbon has no sink in the model's main runs, so any that stays shuts the face, and limits the growth by assumption. A lack of deposition by the precursor alone, or a window's upper end, is therefore no sign that it's stable. In the other limit, if its carbon can also become graphite with no barrier, which may be too easy, the precursor alone first goes on depositing at 300 °C in rev-vdW-DF2. Only bare C atoms and chains become graphite, so any other fragments can jam the face, and delay that by over 100 K. At 225 °C in optB88-vdW the cycles don't settle, but swing, and their mean is given. Such swings need the model's uniform layer, and may not be real.", "rev-vdW-DF2": {"outcomes": {"50 to 275 °C": "no growth of Ru, with solid C favoured", "300 to 350 °C": "self-limited growth, with solid C favoured", "375 to 400 °C": "self-limited growth, with solid C favoured; the precursor by itself deposits more if its residues can form RuC (which is unstable to its elements at 300 °C, and so stands for an impure film)", "425 °C": "growth, with solid C favoured; the deposit rises steeply with a longer dose of Ru(tmm)(CO)3, to several layers; the precursor by itself deposits more if its residues can form RuC (which is unstable to its elements at 300 °C, and so stands for an impure film)", "450 to 650 °C": "unlimited growth, with solid C favoured; the precursor by itself deposits more if its residues can form RuC (which is unstable to its elements at 300 °C, and so stands for an impure film)"}, "°C": [100, 150, 200, 250, 300, 350, 400], "Ru in a cycle": [0, 0, 0, 0.0082, 0.22, 1.0, 2.6], "Ru from the precursor alone, with no sink for its carbon": [0, 0, 0, 0, 0.01, 0.12, 0.43], "the same if its residues can form solids": [0, 0, 0.0057, 0, 0.0053, 0.26, 1.4], "Ru from the precursor alone, if its residues can form solids, and its carbon graphite, with no barrier": [0.018, 0, 0, 0, 5.3, 5.5, 9.0], "atoms a nm² in a cycle with longer doses of Ru(tmm)(CO)3": {"350 °C": {"times as long": [1, 10, 100], "Ru": [1.0, 2.1, 9.0]}, "375 °C": {"times as long": [1, 10, 100], "Ru": [1.7, 3.9, 24]}, "400 °C": {"times as long": [1, 10, 100], "Ru": [2.6, 7.9, 56]}}, "where_the_layer_swings_from_cycle_to_cycle_so_that_the_last_ones'_mean_is_given": "175 °C", "C left in broken ligands by its first dose": [8.2, 15, 16, 15, 15, 14, 13], "at_275_°C_where_the_cycles_give_no_growth": {"left_on_each_nm2": {"N*": 5.1, "CH2CC*": 4.7, "CH*": 0.34, "CHC*": 0.06}, "most_limiting_step": "(CH3)2NNH2* → N(CH3)2* + NH2*, in the dose and purge of (CH3)2NNH2. Its barrier on the bare face is 0.34 eV. Made ten times faster both ways, it raises the growth a few cycles later from 0.042 to 0.25, the most of 29 tried that pile up no residue. Over the last 20 of 200 more cycles the mean growth is 0.26 with that haste, and 0.042 without."}}, "r²SCAN+rVV10": {"outcomes": {"50 to 325 °C": "no growth of Ru, with solid C favoured", "350 °C": "self-limited growth, with solid C favoured", "375 to 400 °C": "self-limited growth, with solid C favoured; the precursor by itself deposits more if its residues can form RuC (which is unstable to its elements at 300 °C, and so stands for an impure film)", "425 to 450 °C": "growth, with solid C favoured; the deposit rises steeply with a longer dose of Ru(tmm)(CO)3, to several layers; the precursor by itself deposits more if its residues can form RuC (which is unstable to its elements at 300 °C, and so stands for an impure film)", "475 to 650 °C": "unlimited growth, with solid C favoured; the precursor by itself deposits more if its residues can form RuC (which is unstable to its elements at 300 °C, and so stands for an impure film)"}, "°C": [100, 150, 200, 250, 300, 350, 400], "Ru in a cycle": [0, 0, 0, 0, 0.017, 0.25, 1.1], "Ru from the precursor alone, with no sink for its carbon": [0.014, 0, 0, 0, 0, 0.042, 0.21], "the same if its residues can form solids": [0.014, 0, 0, 0, 0, 0.067, 0.51], "Ru from the precursor alone, if its residues can form solids, and its carbon graphite, with no barrier": [0.015, 0, 0, 0, 0.0056, 5.4, 6.0], "atoms a nm² in a cycle with longer doses of Ru(tmm)(CO)3": {"375 °C": {"times as long": [1, 10, 100], "Ru": [0.68, 1.5, 6.9]}, "400 °C": {"times as long": [1, 10, 100], "Ru": [1.1, 2.8, 18]}}, "C left in broken ligands by its first dose": [7.9, 11, 16, 16, 15, 15, 14], "at_325_°C_where_the_cycles_give_no_growth": {"left_on_each_nm2": {"N*": 4.5, "CH2CC*": 3.6, "CH*": 1.1, "C2*": 0.65}, "most_limiting_step": "(CH3)2NNH2* → N(CH3)2* + NH2*, in the dose and purge of (CH3)2NNH2. Its barrier on the bare face is 0.44 eV. Made ten times faster both ways, it raises the growth a few cycles later from 0.081 to 0.31, the most of 29 tried that pile up no residue. Over the last 20 of 200 more cycles the mean growth is 0.32 with that haste, and 0.081 without."}}, "optB88-vdW": {"outcomes": {"50 to 225 °C": "no growth of Ru, with solid C favoured", "250 to 350 °C": "self-limited growth, with solid C favoured", "375 to 650 °C": "unlimited growth, with solid C favoured; the precursor by itself deposits more if its residues can form RuC (which is unstable to its elements at 300 °C, and so stands for an impure film)"}, "°C": [100, 150, 200, 250, 300, 350, 400], "Ru in a cycle": [0, 0, 0.0059, 0.21, 1.7, 4.0, 6.1], "Ru from the precursor alone, with no sink for its carbon": [0, 0, 0, 0.0052, 0.024, 0.96, 3.9], "the same if its residues can form solids": [0, 0, 0.006, 0, 0.047, 1.1, 6.3], "Ru from the precursor alone, if its residues can form solids, and its carbon graphite, with no barrier": [0, 0, 0, 0, 5.2, 5.5, 10], "where_the_layer_swings_from_cycle_to_cycle_so_that_the_last_ones'_mean_is_given": "225 °C", "C left in broken ligands by its first dose": [8.3, 16, 15, 15, 15, 14, 12], "at_225_°C_where_the_cycles_give_no_growth": {"left_on_each_nm2": {"N*": 6.2, "CH2CC*": 4.6, "CH*": 0.37, "CH3CC*": 0.14}}}, "RPBE": {"outcomes": {"50 to 375 °C": "no growth of Ru, with solid C favoured", "400 to 425 °C": "self-limited growth, with solid C favoured", "450 to 650 °C": "self-limited growth"}, "°C": [100, 150, 200, 250, 300, 350, 400], "Ru in a cycle": [0, 0, 0, 0, 0, 0, 0.2], "Ru from the precursor alone, with no sink for its carbon": [0, 0, 0, 0, 0, 0, 0], "Ru from the precursor alone, if its residues can form solids, and its carbon graphite, with no barrier": [0, 0, 5.4, 58, 910, 3600, 4700], "still_changing_in_the_last_cycle": "375 °C", "C left in broken ligands by its first dose": [5.5, 9.5, 9.1, 7.7, 5.0, 4.2, 4.2], "at_375_°C_where_the_cycles_give_no_growth": {"left_on_each_nm2": {"N*": 3.9, "C*": 3.9, "C2*": 0.079}, "most_limiting_step": "(CH3)2NNH2* → N(CH3)2* + NH2*, in the dose and purge of (CH3)2NNH2. Its barrier on the bare face is 0.34 eV. Made ten times faster both ways, it raises the growth a few cycles later from 0.035 to 1.4, the most of 31 tried that pile up no residue. Over the last 20 of 200 more cycles the mean growth is 1.4 with that haste, and 0.035 without."}}, "rev-vdW-DF2, if every adsorbate crowds every other": {"50 to 300 °C": "no growth of Ru, with solid C favoured", "325 to 650 °C": "unlimited growth, with solid C favoured; the precursor by itself deposits more if its residues can form RuC (which is unstable to its elements at 300 °C, and so stands for an impure film)"}}, "one_simulated_cycle": {"about": "Cycle 6 of rev-vdW-DF2's simulation at 350 °C, on each nm². Only the largest amounts are given.", "doses": [{"dose": "Ru(tmm)(CO)3", "gases_given_off_less_taken_up": {"CO(g)": 3.1, "H2(g)": 1.2, "Ru(tmm)(CO)3(g)": -1.0, "C2H2(g)": 0.98, "HCN(g)": 0.11}, "left_after_its_purge": {"C2*": 3.9, "N*": 3.8, "CH2CC*": 1.1, "CHC*": 0.73, "CH*": 0.64}}, {"dose": "(CH3)2NNH2", "gases_given_off_less_taken_up": {"H2(g)": 3100, "HCN(g)": 2100, "(CH3)2NNH2(g)": -1000, "CH3NCH2(g)": 1.9, "C2H2(g)": 0.11}, "left_after_its_purge": {"N*": 3.9, "C2*": 3.9, "CHC*": 1.0, "C*": 0.62, "CH*": 0.57, "CH2CC*": 0.14}}]}, "simulated_window_up_to_400_°C": {"rev-vdW-DF2": "none", "r²SCAN+rVV10": "none", "optB88-vdW": "none", "RPBE": "none", "agreement": "No functional has one.", "rev-vdW-DF2, if every adsorbate crowds every other": "none", "self-limited growth, without the window's other conditions": {"rev-vdW-DF2": "300 to 400 °C", "r²SCAN+rVV10": "350 to 400 °C", "optB88-vdW": "250 to 350 °C", "RPBE": "400 °C"}}}